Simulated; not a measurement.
{"formula": "V2CrB2", "space_group": "P4/mbm", "property": "relaxed structure and formation energy", "method": {"name": "r²SCAN", "program": "dft", "known_error": "On magnetic metals in our tests, it missed measured formation enthalpies by 0.08 eV per atom and volumes by 2% on average. Its competing phases and elements may have used any of our builds. Put on one zero, their energies agreed within 0.13 meV per atom in nine of ten, but about one magnetic run in fifty ended in another state."}, "notes": ["A learned potential took the relaxation's first steps, and DFT finished it. No distortion of lower symmetry was looked for, except any that an order of spins or orbitals brings, so the crystal may be unstable against one.", "The hull is built from a list of measured and predicted phases of these elements, in the same method. Most of those were relaxed by a learned potential and then loosely by DFT, which in a few left the potential's cell as it was.", "In our tests the cohesive energies of 22 transition metals missed by 0.4 eV per atom on average, and a compound carries its elements' errors in proportion.", "The states at the Fermi level are averaged over about 0.1 eV.", "The formation energy is relative to bcc V, antiferromagnetic bcc Cr and α-rhombohedral B.", "Our list of phases has no other structure of this formula, so none was compared.", "r²SCAN puts the magnetic metals Cr, Fe and Co too low in energy beside many of their compounds, so one that has been made can seem unstable, most of all where that element is among its competing phases. In our tests, the formation energies of CoSb, Co₂P, Zr₂Co, HfCo₂, FeGe, FeSi and Cr₃Si lay about 0.1 to 0.2 eV per atom above measured ones, but those of Pt's alloys with Cr or Fe (CrPt₃, FePt, FePt₃ and Fe₃Pt) lay about as far below."], "caution": "Some of these results are doubtful; see the notes after them.", "structure": {"cell": {"a": 5.618, "c": 2.991}, "sites": [["V", "4g", 0.1786, 0.6786, 0], ["Cr", "2b", 0, 0, 0.5], ["B", "4h", 0.3872, 0.8872, 0.5]], "relaxed_in": "r²SCAN", "before_relaxation": {"source": "a calculated one from the Alexandria database", "space_group": "P4/mbm", "cell": {"a": 5.632, "c": 3.003}, "sites": [["V", "4g", 0.1785, 0.6785, 0], ["Cr", "2b", 0, 0, 0.5], ["B", "4h", 0.3871, 0.8871, 0.5]]}}, "values": {"formation_energy_eV_per_atom": -0.714, "energy_above_hull_meV_per_atom": 20, "cohesive_energy_eV_per_atom": 5.76, "band_gap_eV": 0.0, "states_at_fermi_level_per_eV_per_atom": 0.27, "unenhanced_sommerfeld_coefficient_mJ_per_K2_per_mol_of_atoms": 0.64, "density_g_per_cm3": 6.17, "volume_Å3_per_atom": 9.44, "magnetic_order": "ferrimagnetic", "kind_of_order_is_decided_in_this_method": true, "net_moment_μB_per_formula_unit": 0.14, "dimensions_of_bonding": 3, "is_polar": false, "nearest_neighbours_Å": {"B–B": 1.79, "V–B": 2.23, "Cr–B": 2.27}, "neighbours": {"V": "6 B (2 at 2.23 and 4 at 2.25 Å), 4 Cr at 2.55 Å and 7 V (1 at 2.84, 4 at 2.92 and 2 at 2.99 Å)", "Cr": "4 B at 2.27 Å, 8 V at 2.55 Å and 2 Cr at 2.99 Å", "B": "1 B at 1.79 Å, 6 V (2 at 2.23 and 4 at 2.25 Å) and 2 Cr at 2.27 Å"}, "lowest_mixture_of_other_formulas": [{"formula": "VB", "space_group": "Cmcm", "share_of_atoms": 0.8, "formation_energy_eV_per_atom": -0.917, "structure_is_from": "the Materials Project"}, {"formula": "Cr", "share_of_atoms": 0.2}], "energy_above_that_mixture_meV_per_atom": 20}, "notes_on_the_results": {"notes": ["The relaxed crystal is itself among the listed phases, one built by analogy.", "DFT often gives a metal weak moments that the real one lacks, so this one's may not be real.", "Its electrons could fill whole bands, but these overlap the next by at least 0.79 eV."]}, "run_times": {"relaxation_and_ground_state": ["The learned potential PET-OMat, first guess at the structure, which DFT may not use (10 atoms): 8 s on 4 vCPUs (AMD EPYC).", "r²SCAN single point, 15 runs (10 atoms): from 8 s (90 k-points, spin-polarised) to 30 s (980 k-points, spin-polarised) on 4 vCPUs (AMD EPYC), summing to 4.7 min.", "r²SCAN single point, 12 runs (spin-polarised, light settings): from 9 s (20 atoms, 200 k-points) to 18 s (10 atoms, 448 k-points) on 16 vCPUs (AMD EPYC), summing to 2.4 min.", "r²SCAN relaxation, 3 runs (10 atoms): from 11 s (400 k-points, spin-polarised, 6 steps) to 14 s (350 k-points, spin-polarised, 9 steps) on 16 vCPUs (AMD EPYC), summing to 37 s.", "r²SCAN single point, 2 runs (10 atoms, 448 k-points, spin-polarised, light settings): 33 to 49 s each on 16 vCPUs (AMD EPYC).", "r²SCAN single point (10 atoms, 400 k-points, spin-polarised, light settings): 45 s on 4 vCPUs (AMD EPYC).", "r²SCAN single point with band energies (10 atoms, 980 k-points, bands at 230 k-points, spin-polarised): 13 s on 16 vCPUs (AMD EPYC).", "Together these used 97 vCPU-minutes."]}}